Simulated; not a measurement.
{"formula": "Pd4CuAs2", "space_group": "P4/mmm", "property": "electric field gradients and quadrupole couplings", "method": {"name": "r²SCAN", "program": "dft", "known_error": "In our tests on 74 crystals, 83 quadrupole couplings of various elements lay typically 10% from the measured ones, and within 25% four times in five, though small ones can be far off."}, "notes": ["The gradients are for atoms at rest. Vzz is the tensor's principal value of largest size. A coupling is the size of eQVzz/h, for the isotope's tabulated quadrupole moment Q (Stone, IAEA, INDC(NDS)-0833, 2021). A site's number counts its element's sites in the structure's order."], "caution": "Some of these results are doubtful; see the notes after them.", "values": {"sites": {"Pd": {"Vzz_1e21_V_per_m2": null}, "Cu": {"Vzz_1e21_V_per_m2": -1.41, "asymmetry": 0.0, "Vzz_axis": "along c", "isotope": "63Cu", "quadrupole_coupling_size_MHz": 7.52, "highest_NQR_line_MHz": 3.76}, "As1": {"Vzz_1e21_V_per_m2": 3.86, "asymmetry": 0.0, "isotope": "75As", "quadrupole_coupling_size_MHz": 29.0, "highest_NQR_line_MHz": 14.5}, "As2": {"Vzz_1e21_V_per_m2": -4.53, "asymmetry": 0.0, "isotope": "75As", "quadrupole_coupling_size_MHz": 34.1, "highest_NQR_line_MHz": 17.0}}}, "structure": {"cell": {"a": 4.079, "c": 6.513}, "sites": [["Pd", "4i", 0, 0.5, 0.2681], ["Cu", "1a", 0, 0, 0], ["As", "1b", 0, 0, 0.5], ["As", "1c", 0.5, 0.5, 0]], "relaxed_in": "r²SCAN", "starting_structure": "a calculated one from the Alexandria database"}, "ground_state": {"method": "r²SCAN", "program": "dft", "energy_above_hull_meV_per_atom": 92, "magnetic_order": "none"}, "notes_on_the_results": {"notes": ["In 10²¹ V/m², Vzz comes out as +1.55 (asymmetry 0.15) at Pd. That isn't given as a value, since it's what is left of large parts that cancel, on which our codes have disagreed.", "By Löwdin's projections, Cu's d orbitals hold 9.78 electrons, and dxy + dx²−y² − (dxz + dyz)/2 − dz² is 0.00, with z along the axis of Vzz. These counts move charge from anions to cations, so they compare only between sites with like neighbours, and to about 0.03 electron. A positive imbalance makes Vzz more positive, but uneven p orbitals, which aren't counted, often outweigh it.", "At As1 and As2, a coarser mesh of k-points may change the gradient by up to a quarter, or by 0.04 × 10²¹ V/m² where it is small."]}, "run_times": {"this_property": ["r²SCAN single point with electric field gradients (7 atoms, 3,528 k-points): 18 s on 16 vCPUs (Intel Xeon).", "r²SCAN single point with electric field gradients (7 atoms, 1,690 k-points): 40 s on 4 vCPUs (Intel Xeon).", "r²SCAN single point (7 atoms, 810 k-points): 33 s on 4 vCPUs (Intel Xeon).", "Together these used 9.7 vCPU-minutes."]}}